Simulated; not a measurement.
{"series": "The resistance of the (42-61) twin boundary in WC type conductors", "what_changes": "the conductor, and with it any crystal structure and the boundary's lowest form, such as which element lies on its plane", "about": "These values are gathered from the members' own records, and the series may have further members that aren't given here. A pair of members is compared in the methods that have both. The methods disagree on it if two put it in opposite orders, each by more than any stated margin, and it's otherwise too close to tell if one is within that margin. Signs are counted likewise. A percentage is null where the mean size is within the margin. Agreement between methods doesn't show that they're right.", "quantities": [{"quantity": "the specific resistance at 300 K, in fΩ m²", "methods_and_checks": [{"for": ["MoP (WC type)", "TaN (WC type)"], "about": "Landauer transmission from plane-wave DFT, in r²SCAN, PBEsol and LAK (the meta-GGA of Lebeda, Aschebrock and Kümmel), across one flat, ordered boundary that r²SCAN relaxed from potentials' proposals. The resistance leaves out the perfect crystals' ballistic one. We found no usable measurement of the resistance of a boundary or fault in such a compound. On elemental metals' clean boundaries this method missed its lab check, as in earlier studies, since real polycrystals resisted up to several times as much."}, {"for": ["WC (WC type)"], "about": "Landauer transmission from plane-wave DFT, in r²SCAN, PBEsol, LAK (the meta-GGA of Lebeda, Aschebrock and Kümmel) and PBEsol+SOC (with spin–orbit coupling), across one flat, ordered boundary that r²SCAN relaxed from potentials' proposals. The resistance leaves out the perfect crystals' ballistic one. We found no usable measurement of the resistance of a boundary or fault in such a compound. On elemental metals' clean boundaries this method missed its lab check, as in earlier studies, since real polycrystals resisted up to several times as much."}], "members": [{"member": "MoP (WC type)", "note": "In the transmission's longer slab r²SCAN leaves a force of 0.13 eV/Å on a relaxed atom.", "r²SCAN": 2.85, "PBEsol": 2.66, "LAK": 3.05}, {"member": "TaN (WC type)", "note": "In r²SCAN, PBEsol and LAK: a crystal has few channels. ", "r²SCAN": 133.0, "PBEsol": 60.7, "LAK": 165.0}, {"member": "WC (WC type)", "note": "Few or none of the search's random starts led straight to this form, so a lower one may well exist.", "r²SCAN": 8.87, "PBEsol": 7.71, "LAK": 11.0, "PBEsol+SOC": 8.61}], "agreement": {"margin": 0.02, "all methods": {"on_each_member's_sign": {"agree": 3, "disagree": 0}, "on_each_pair's_order": {"agree": 3, "disagree": 0}}, "PBEsol against r²SCAN": {"on_each_member's_sign": {"agree": 3, "disagree": 0}, "on_each_pair's_order": {"agree": 3, "disagree": 0}, "mean_difference": -24.5, "mean_absolute_difference_as_percent_of_the_mean_size": 50.9, "mean_absolute_difference_in_changes_between_members_as_percent_of_their_mean_size": 55.4}, "LAK against r²SCAN": {"on_each_member's_sign": {"agree": 3, "disagree": 0}, "on_each_pair's_order": {"agree": 3, "disagree": 0}, "mean_difference": 11.4, "mean_absolute_difference_as_percent_of_the_mean_size": 23.7, "mean_absolute_difference_in_changes_between_members_as_percent_of_their_mean_size": 24.4}}}]}